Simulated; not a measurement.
{"formula": "FeCo3Al2", "space_group": "P4/mmm", "property": "plasma frequency and Fermi velocity", "method": {"name": "r²SCAN", "program": "The DFT code and BoltzTraP2 26.3.1", "known_error": "In our tests on 28 metals, its plasma frequencies missed the measured ones by 13% in the median and were mostly too high, most of all in the magnets Fe and FeSn, at 1.7 and 2.6 times the measured."}, "notes": ["BoltzTraP2 interpolated the bands from 270 irreducible k-points. The sums over the Fermi surface are at 300 K, without spin–orbit coupling. The plasma frequency is Drude's, unscreened. All electrons are taken to have one mean free path λ, which isn't calculated. Correlations that make electrons heavier are left out.", "These are the figures of the magnetic order that is given, and can change much with that order.", "The remaining notes are on the crystal's structure and ground state.", "r²SCAN puts the magnetic metals Cr, Fe and Co too low in energy beside many of their compounds, so one that has been made can seem unstable, most of all where that element is among its competing phases.", "r²SCAN can give a metal moments that are too large, or that the real one lacks, and can choose the wrong order."], "structure": {"cell": {"a": 2.835, "c": 8.521}, "sites": [["Fe", "1a", 0, 0, 0], ["Co", "1d", 0.5, 0.5, 0.5], ["Co", "2h", 0.5, 0.5, 0.1611], ["Al", "2g", 0, 0, 0.3321]], "relaxed_in": "r²SCAN", "starting_structure": "a calculated one from the Alexandria database"}, "values": {"plasma_frequency_eV": 4.33, "rms_fermi_velocity_1e5_m_per_s": 6.16, "resistivity_times_mean_free_path_1e-16_ohm_m2": 17.0, "lowest_plasma_frequency_eV": 4.32, "highest_plasma_frequency_eV": 4.34, "resistivity_times_mean_free_path_along_best_axis_1e-16_ohm_m2": 16.7, "resistivity_times_mean_free_path_along_worst_axis_1e-16_ohm_m2": 17.2, "spin_polarisation_of_current_percent": 74}, "ground_state": {"method": "r²SCAN", "program": "dft", "energy_above_hull_meV_per_atom": 22, "magnetic_order": "ferromagnetic"}, "notes_on_the_results": {"notes": ["The plasma frequency is 4.34 eV in the ab plane and 4.32 along c, with a root mean square of 4.33.", "The resistivity times λ is 17.2 × 10⁻¹⁶ Ω m² in the ab plane and 16.7 along c, with a harmonic mean of 17.0.", "The mean plasma frequency is 4.04 eV for the majority spin and 1.57 eV for the minority spin, which add in squares. In these sums the two spins have 0.15 and 0.06 states per eV and atom, with root-mean-square velocities of 6.84 and 4.11 × 10⁵ m/s. With one relaxation time, the current's spin polarisation is 74%, in favour of the majority spin."]}, "run_times": {"this_property": ["r²SCAN single point with band energies (6 atoms, 1,152 k-points, bands at 115 k-points, spin-polarised): 20 s on 4 vCPUs (AMD EPYC).", "r²SCAN single point with band energies, 2 runs (6 atoms, 1,152 k-points, spin-polarised): 7 s (bands at 320 k-points) and 9 s (bands at 270 k-points) on 16 vCPUs (AMD EPYC).", "BoltzTraP2, band interpolation and Boltzmann transport, 2 runs (6 atoms, 13 bands): 19 s (270 irreducible k-points) and 23 s (115 irreducible k-points) on 4 vCPUs (AMD EPYC).", "Together these used 8.4 vCPU-minutes."]}}